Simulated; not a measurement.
{"formula": "Fr2SnTeSe2", "space_group": "C2/m", "property": "Mössbauer parameters", "of": {"nucleus": "119Sn"}, "method": {"name": "r²SCAN+rVV10", "program": "dft", "known_error": "In our tests its isomer shifts missed 27 measured ones by 0.12 mm/s on average, and its splittings were typically a quarter off, and too large for tin(II)."}, "notes": ["The parameters are for atoms at rest. Velocities are for the γ ray of 23.87 keV. The splitting has the sign of eQVzz, for the excited level's tabulated quadrupole moment Q of −132 mb (Stone, IAEA, INDC(NDS)-0833, 2021).", "The isomer shift is against CaSnO₃ or SnO₂, from the density at the nucleus by a straight line that is fitted to the measured shifts of 27 sites. How well it ranks similar crystals hasn't been tested.", "Spin–orbit coupling is left out, which can move the gradients at and beside Sn and Te. In our tests it moved some heavy elements' by next to nothing, and Bi's in Bi₂Se₃ by over half.", "The remaining notes are on the crystal's structure and ground state.", "Nearly all the compounds of Fr from which the hull is built are copies of like elements' compounds, so a missing competing phase is likelier than usual.", "The gap in r²SCAN+rVV10 is typically 20 to 30% too narrow, by our tests."], "structure": {"cell": {"a": 14.788, "b": 7.726, "c": 10.854, "beta": 123.78}, "sites": [["Fr", "4i", 0.0802, 0, 0.3608], ["Fr", "4i", 0.2804, 0, 0.153], ["Sn", "4i", 0.3837, 0, 0.8132], ["Te", "4i", 0.4027, 0, 0.5809], ["Se", "4g", 0, 0.251, 0], ["Se", "4i", 0.1998, 0, 0.7661]], "relaxed_in": "r²SCAN+rVV10", "starting_structure": "a guess, made by putting other elements into another crystal's structure, with its cell estimated from like compounds, by learned potentials and a fit to DFT's volumes"}, "values": {"sites": {"Sn": {"isomer_shift_mm_per_s": 1.61, "quadrupole_splitting_mm_per_s": 1.19, "Vzz_1e21_V_per_m2": -13.1, "asymmetry": 0.79, "Vzz_axis": "at 30° to its shortest bond (to Se)"}}}, "ground_state": {"method": "r²SCAN+rVV10", "program": "dft", "energy_above_hull_meV_per_atom": 0, "magnetic_order": "none"}, "notes_on_the_results": {"notes": ["By Löwdin's projections, Sn's valence shell holds 1.28 s and 2.14 p electrons, of which the p orbital along the axis of Vzz holds 0.76 electrons, and the two across it 0.69 each on average. These counts move charge from anions to cations, so they compare only between sites with like neighbours, and to about 0.03 electron. In our tests an imbalance of under 0.2 electron followed the gradient poorly. In a few test crystals an s electron was worth about +3.6 mm/s of shift, and a p electron −0.4."]}, "run_times": {"this_property": ["r²SCAN+rVV10 single point with electric field gradients (12 atoms, 100 k-points): 27 s on 16 vCPUs (Intel Xeon).", "r²SCAN+rVV10 single point (12 atoms, 100 k-points): 30 s on 16 vCPUs (Intel Xeon).", "Together these used 15 vCPU-minutes."]}}